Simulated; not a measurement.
{"formula": "Mn2ScO4", "space_group": "Imma", "property": "band gap", "method": {"name": "HSE06, without phonons or spin–orbit coupling", "program": "dft", "known_error": "In our tests on 44 magnetic insulators of 3d metals, HSE06 missed the measured gap, mostly an edge of absorption, by 0.7 eV on average, and was usually too wide."}, "notes": ["HSE06's band edges were sought on its k-mesh, at points where the ground state's bands lie at or near their edges, and where its own levels pointed to a narrower gap. So a place that symmetry doesn't fix is usually taken from those bands, and is only rough.", "Coordinates of k are in the reciprocal axes of the conventional cell.", "The remaining notes are on the crystal's structure and ground state.", "r²SCAN+U can choose the wrong magnetic order, or give one to a crystal that really has none."], "values": {"band_gap_eV": 2.21, "gap_type": "indirect", "valence_top_at": "Γ", "conduction_bottom_at": "near k = (0.51, 0.47, 0.49)", "least_direct_gap_eV": 2.36, "least_direct_gap_at": "near k = (0.51, 0.47, 0.49)", "sizes_of_the_largest_moments_within_atomic_spheres_μB": {"Mn": 4.01}}, "structure": {"cell": {"a": 5.908, "b": 6.185, "c": 9.026}, "sites": [["Mn", "4c", 0.25, 0.25, 0.25], ["Mn", "4e", 0, 0.25, 0.6323], ["Sc", "4a", 0, 0, 0], ["O", "8h", 0, 0.0381, 0.2392], ["O", "8i", 0.2322, 0.25, 0.0034]], "relaxed_in": "r²SCAN+U (U = 1.7 eV on Mn)", "starting_structure": "a calculated one from the Materials Project"}, "ground_state": {"method": "r²SCAN+U", "program": "dft", "energy_above_hull_meV_per_atom": 36, "band_gap_eV": 0.94, "magnetic_order": "antiferromagnetic"}, "run_times": {"this_property": ["HSE06 single point with band energies (14 atoms, 48 k-points, bands at 3 k-points, spin-polarised): 41 s on 16 vCPUs (AMD EPYC)."]}}